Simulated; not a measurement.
{"material": "amorphous Si₅₉Al₄₁ oxynitride with 47% N", "nominal_atomic_percent": {"Al": 16.71, "N": 27.84, "O": 31.4, "Si": 24.05}, "how_its_cells_were_made": "The learned potential PET-MAD-S 1.6 cooled 6 melts of about 101 atoms (starting temperature 3800 to 4300 K) at 85 to 94 K/ps, with its pressure corrected to DFT's, to 45% of their starting temperature, and then to 300 K in a few ps. VASP, in r²SCAN+rVV10 without spin, then relaxed each glass's atoms and volume at 0 K. Springs kept the hot anions from pairing. So fast a quench leaves more disorder than a real glass has, and the composition may really crystallise or unmix.", "cell": "Number 1 of 6. One cell's values scatter about the glass's.", "atoms_in_the_cell": {"Al": 17, "N": 29, "O": 32, "Si": 25}, "structure": {"method": "A learned potential's quench, last relaxed in r²SCAN+rVV10 by our DFT code.", "cubic_cell_side_angstrom": 10.511, "positions_angstrom": {"Al": [[10.39, 3.64, 6.08], [7.1, 7.21, 9.38], [5.34, 2.06, 9.03], [4.42, 4.73, 7.94], [1.04, 4.41, 3.05], [4.45, 7.49, 8.82], [5.61, 8.02, 1.11], [0.76, 9.29, 5.81], [9.49, 0.23, 10.43], [10.03, 0.73, 3.33], [4.75, 0.57, 5.03], [1.61, 1.71, 4.84], [1.58, 6.23, 7.92], [4.78, 1.49, 1.56], [1.33, 5.84, 0.43], [0.71, 1.1, 7.87], [3.46, 0.28, 10.02]], "N": [[9.61, 3.73, 10.45], [6.32, 1.36, 5.33], [9.8, 8.93, 10.36], [8.3, 0.8, 3.83], [2.95, 1.6, 0.93], [2.0, 4.36, 1.33], [3.28, 3.72, 6.91], [3.98, 3.52, 9.45], [10.36, 1.18, 1.26], [1.44, 3.59, 4.65], [7.43, 9.35, 6.02], [1.31, 2.58, 8.85], [7.05, 3.34, 3.27], [4.62, 9.79, 6.38], [0.67, 6.22, 3.59], [0.93, 7.81, 8.55], [9.65, 0.81, 8.75], [8.24, 5.98, 3.51], [5.25, 0.8, 10.43], [7.06, 2.61, 8.51], [6.15, 4.92, 7.26], [7.93, 5.51, 9.14], [9.34, 3.56, 7.77], [3.66, 1.2, 8.28], [3.5, 9.06, 8.87], [2.1, 7.56, 0.5], [4.82, 3.31, 1.52], [5.94, 7.66, 7.69], [9.82, 3.69, 2.69]], "O": [[1.77, 10.27, 7.09], [5.64, 5.58, 2.68], [3.19, 1.12, 4.91], [9.95, 9.09, 7.02], [8.09, 6.65, 6.37], [1.8, 7.95, 5.53], [5.32, 6.85, 10.23], [5.52, 0.94, 3.01], [8.43, 8.05, 8.33], [7.83, 0.6, 0.26], [5.94, 6.7, 5.02], [8.65, 1.27, 6.5], [1.7, 10.22, 10.04], [1.82, 9.83, 2.11], [10.06, 6.17, 0.7], [2.96, 7.65, 3.16], [8.97, 3.96, 5.17], [7.94, 6.95, 0.57], [3.04, 5.76, 4.98], [1.03, 5.15, 6.63], [1.2, 1.62, 3.09], [0.96, 5.18, 9.24], [6.49, 10.35, 8.35], [3.39, 6.22, 8.16], [6.37, 7.98, 2.68], [9.61, 8.03, 4.97], [9.57, 8.14, 2.44], [6.6, 8.85, 10.38], [0.42, 0.03, 4.68], [0.66, 2.02, 6.36], [7.37, 4.48, 1.03], [4.16, 9.07, 1.27]], "Si": [[2.08, 6.92, 4.32], [8.64, 8.19, 6.36], [8.53, 5.23, 0.17], [6.47, 6.43, 6.53], [7.75, 0.46, 5.46], [1.94, 8.62, 9.66], [9.36, 7.71, 0.91], [3.33, 3.42, 0.7], [1.59, 0.88, 1.67], [9.96, 2.87, 1.29], [2.35, 4.48, 5.72], [6.62, 10.41, 10.01], [8.57, 1.89, 7.99], [6.09, 9.31, 7.1], [9.65, 7.0, 3.67], [9.92, 8.57, 8.67], [3.39, 10.17, 7.47], [2.74, 8.49, 1.8], [6.83, 1.72, 3.73], [0.07, 3.74, 9.04], [6.58, 6.63, 3.51], [2.88, 2.76, 8.27], [6.14, 4.18, 2.06], [8.5, 4.23, 3.68], [7.54, 4.24, 8.12]]}}, "density": {"method": "The volume that VASP's r²SCAN+rVV10 gave after the learned potential's quench.", "known_error": "It was 4% from the measured density (root mean square) in 45 oxide glasses and dense films.", "g_per_cm3": 2.97}, "thermal_conductivity": {"method": "Calculated by the harmonic theory of Allen and Feldman, in r²SCAN+rVV10 without spin, by our plane-wave PAW DFT code. That relaxed the cell's atoms again at its volume, to 0.003 eV/Å, and found its force constants by perturbation theory, at 500 eV and Γ. They were interpolated to 4×4×4 wavevectors, with the long-ranged forces of the Born charges. A mode's diffusivity sums its couplings to the others by the heat flux, and we gave that sum's delta function a Gaussian's standard deviation of 1.6 meV, which is four spacings of the lower half of the modes. The modes have Bose–Einstein statistics, and the structure is frozen at every temperature. Anharmonicity, the long free paths of sound waves, any electrons' heat and a film's interfaces are left out.", "known_error": "It usually reads low, and it failed its check on films. For about 55 bulk oxide glasses at room temperature, it gave a median 0.8 of the measured value, and 0.65 to 1.1 for eight in ten. About a quarter of those were measured as diffusivities, which we multiplied by our own heat capacities. For 19 oxide and nitride films the median was 0.8 too, but that range was 0.5 to 1.6, and it predicted the changes between one laboratory's films no better than assuming none. In–Zn and In–Ga–Zn oxides read 0.45 to 0.75, and no oxide of Hf or Zr could be checked. Other temperatures are nearly unchecked, and the cold values can be much lower still, as Si₃N₄'s was at 100 K.", "cautions": ["Some of these results are doubtful; see the notes after them."], "at_300_k_w_per_m_k": 1.26, "along_x_y_and_z_at_300_k_w_per_m_k": [1.3, 1.24, 1.24], "by_temperature_w_per_m_k": {"100 K": 0.479, "150 K": 0.762, "200 K": 0.978, "250 K": 1.14, "300 K": 1.26, "400 K": 1.42, "500 K": 1.52, "600 K": 1.58}, "notes_on_the_results": {"cautions": ["In this cell, halving or doubling the Gaussian changes the value at 100 K by 11%."]}}, "dielectric_response": {"method": "Perturbation theory in r²SCAN+rVV10 by our DFT code, on a shifted 2×2×2 mesh, with the ions' part from the harmonic modes at Γ. One soft mode can dominate that part in a cell.", "known_error": "These weren't themselves checked against measurements. In 356 oxide cells both constants were a median 2% above those of a method in VASP, whose static constant erred by about 25% against measured oxides. That one was 1.6 to 1.8 times too high for five of nine films with much La or Zr, and only 0.4 to 0.6 of the four highest measured constants, those of Nb₂O₅, SrTa₂O₆, LaLuO₃ and a bismuth borate.", "electronic_dielectric_constant": 3.32, "static_dielectric_constant": 8.32, "mean_born_charges_e": {"Al": 2.77, "N": -2.27, "O": -1.93, "Si": 3.21}}, "run_times": ["r²SCAN+rVV10 relaxation, perturbation theory with a field and Allen–Feldman sums in our DFT code (103 atoms): 339 s on 16 vCPUs (AMD EPYC)."]}